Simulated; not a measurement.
{"formula": "Cs2RbGaSb2", "space_group": "Ibam", "property": "electric field gradients and quadrupole couplings", "method": {"name": "r²SCAN+rVV10", "program": "dft", "known_error": "In our tests on 74 crystals, 83 quadrupole couplings of various elements lay typically 10% from the measured ones, and within 25% four times in five, though small ones can be far off."}, "notes": ["The gradients are for atoms at rest. Vzz is the tensor's principal value of largest size. A coupling is the size of eQVzz/h, for the isotope's tabulated quadrupole moment Q (Stone, IAEA, INDC(NDS)-0833, 2021).", "Spin–orbit coupling is left out, which can move the gradients at and beside Sb. In our tests it moved some heavy elements' by next to nothing, and Bi's in Bi₂Se₃ by over half.", "The remaining notes are on the crystal's structure and ground state.", "Without spin–orbit coupling, a narrow gap in r²SCAN+rVV10 of a compound of Sb, Te, Hg or Tl can be too wide as well as too narrow."], "values": {"sites": {"Cs": {"Vzz_1e21_V_per_m2": -9.6, "asymmetry": 0.59, "isotope": "133Cs", "quadrupole_coupling_size_MHz": 0.796, "highest_NQR_line_MHz": 0.164}, "Rb": {"Vzz_1e21_V_per_m2": -7.27, "asymmetry": 0.49, "isotope": "87Rb", "quadrupole_coupling_size_MHz": 23.5, "highest_NQR_line_MHz": 12.2}, "Ga": {"Vzz_1e21_V_per_m2": -0.76, "asymmetry": 0.59, "isotope": "69Ga", "quadrupole_coupling_size_MHz": 3.16, "highest_NQR_line_MHz": 1.67}, "Sb": {"Vzz_1e21_V_per_m2": -26.5, "asymmetry": 0.34, "Vzz_axis": "at 90° to its shortest bond (to Ga)", "isotope": "121Sb", "quadrupole_coupling_size_MHz": 348, "highest_NQR_line_MHz": 102}}}, "structure": {"cell": {"a": 8.478, "b": 16.101, "c": 7.387}, "sites": [["Cs", "8j", 0.2292, 0.3301, 0], ["Rb", "4a", 0, 0, 0.25], ["Ga", "4b", 0.5, 0, 0.25], ["Sb", "8j", 0.1755, 0.5878, 0]], "relaxed_in": "r²SCAN+rVV10", "starting_structure": "a calculated one from the Alexandria database"}, "ground_state": {"method": "r²SCAN+rVV10", "program": "dft", "energy_above_hull_meV_per_atom": 16, "magnetic_order": "none"}, "notes_on_the_results": {"notes": ["By Löwdin's projections, Sb's p orbital along the axis of Vzz holds 1.51 electrons, and the two across it 1.17 each on average. These counts move charge from anions to cations, so they compare only between sites with like neighbours, and to about 0.03 electron. In our tests such counts followed large changes of a gradient, but not always those of about 10%."]}, "run_times": {"this_property": ["r²SCAN+rVV10 single point with electric field gradients (12 atoms, 75 k-points): 50 s on 4 vCPUs (Intel Xeon).", "r²SCAN+rVV10 single point (12 atoms, 75 k-points): 62 s on 4 vCPUs (Intel Xeon).", "Together these used 7.5 vCPU-minutes."]}}